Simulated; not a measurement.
{"formula": "TaFe4Al3", "space_group": "P4/mmm", "property": "plasma frequency and Fermi velocity", "method": {"name": "r²SCAN", "program": "The DFT code and BoltzTraP2 26.3.1", "known_error": "In our tests on 28 metals, its plasma frequencies missed the measured ones by 13% in the median and were mostly too high, most of all in the magnets Fe and FeSn, at 1.7 and 2.6 times the measured."}, "notes": ["BoltzTraP2 interpolated the bands from 1188 irreducible k-points. The sums over the Fermi surface are at 300 K, without spin–orbit coupling, averaged over magnetic domains. The plasma frequency is Drude's, unscreened. All electrons are taken to have one mean free path λ, which isn't calculated. Correlations that make electrons heavier are left out.", "These are the figures of the magnetic order that is given, and can change much with that order.", "The remaining notes are on the crystal's structure and ground state.", "r²SCAN puts the magnetic metals Cr, Fe and Co too low in energy beside many of their compounds, so one that has been made can seem unstable, most of all where that element is among its competing phases.", "r²SCAN can give a metal moments that are too large, or that the real one lacks, and can choose the wrong order."], "caution": "The crystal's structure or ground state is in some doubt; see the notes after the results.", "values": {"plasma_frequency_eV": 2.26, "rms_fermi_velocity_1e5_m_per_s": 3.18, "resistivity_times_mean_free_path_1e-16_ohm_m2": 33.1, "lowest_plasma_frequency_eV": 1.9, "highest_plasma_frequency_eV": 2.42, "resistivity_times_mean_free_path_along_best_axis_1e-16_ohm_m2": 30.2, "resistivity_times_mean_free_path_along_worst_axis_1e-16_ohm_m2": 40.8}, "structure": {"cell": {"a": 3.031, "c": 11.198}, "sites": [["Ta", "1a", 0, 0, 0], ["Fe", "2h", 0.5, 0.5, 0.1326], ["Fe", "2h", 0.5, 0.5, 0.3872], ["Al", "1b", 0, 0, 0.5], ["Al", "2g", 0, 0, 0.2565]], "relaxed_in": "r²SCAN", "starting_structure": "a calculated one from the Alexandria database"}, "ground_state": {"method": "r²SCAN", "program": "dft", "energy_above_hull_meV_per_atom": 83, "magnetic_order": "antiferromagnetic"}, "notes_on_the_results": {"notes": ["The plasma frequency is 2.42 eV in the ab plane and 1.90 along c, with a root mean square of 2.26. On their own k-mesh, these sums have 0.25 states per eV and atom at the Fermi level.", "The resistivity times λ is 30.2 × 10⁻¹⁶ Ω m² in the ab plane and 40.8 along c, with a harmonic mean of 33.1.", "The remaining notes are on the crystal's structure and ground state.", "In its magnetic order, a distortion strains the crystal by up to 2.4%, which is averaged out in the structure that is given."]}, "run_times": {"this_property": ["r²SCAN single point with band energies, 9 runs (16 atoms, 512 k-points, spin-polarised): from 31 s (bands at 78 k-points) to 67 s (bands at 462 k-points) on 16 vCPUs (AMD EPYC), summing to 7.7 min.", "BoltzTraP2, band interpolation and Boltzmann transport, 4 runs (16 atoms): from 4 s (18 bands, 78 irreducible k-points) to 9 s (18 bands, 1,188 irreducible k-points) on 4 vCPUs (AMD EPYC), summing to 22 s.", "Together these used 2.1 vCPU-hours."]}}